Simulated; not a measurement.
{"formula": "BaTaV2O8", "space_group": "P1", "property": "dielectric response", "method": {"name": "r²SCAN+U (U = 1 eV on V) finite displacements for the vibrations and the Born charges, by forces and Berry phases, and HSE06 perturbation theory for the electronic permittivity, at 0 K, in its magnetic order", "program": "dft", "known_error": "In our tests of this method on magnetic insulators in which HSE06 gave a value, most of them with a U, the electronic permittivity was typically 5% from the measured one (12 crystals, whose mean errors reached 10%), and the static one typically 7% (15, many measured at room temperature, whose mean errors reached 21%)."}, "notes": ["Perturbation theory here doesn't take r²SCAN with spin, so the electronic permittivity is HSE06's, on the same structure.", "The indices and the reflectance, at normal incidence, hold well below the gap and above the vibrations, and the polarisability is by Clausius and Mossotti's relation. A single permittivity is a mean over directions, and the single index and the reflectance follow from the mean electronic permittivity. The principal indices are listed lowest first, and the birefringence is their spread.", "Tensors have x along a and y in the plane of a and b, and a Born tensor is that of the atom at its site's listed position, with a row for each direction of the field. An element's sites are numbered in the structure's order.", "The listed frequencies are harmonic, at Γ and transverse, with each degenerate set given once. Stability away from Γ wasn't calculated.", "The static permittivity is for a cell that keeps its shape, so it leaves out any part from a piezoelectric strain.", "The values leave out spin–orbit coupling.", "The remaining notes are on the crystal's structure and ground state.", "r²SCAN+U can choose the wrong magnetic order, or give one to a crystal that really has none.", "A U can give moments to a compound with one d electron that really has none, as it does the metal SrVO₃, and VO₂, whose ions really pair.", "With a U, an order of the d orbitals can distort a crystal far more than it really does."], "caution": "Some of these results are doubtful; see the notes after them.", "structure": {"cell": {"a": 5.544, "b": 5.61, "c": 7.212, "alpha": 89.59, "beta": 89.69, "gamma": 60.72}, "sites": [["Ba", "1a", 0, 0, 0], ["Ta", "1a", 0.9936, 0.9808, 0.4941], ["V", "1a", 0.3281, 0.3193, 0.2486], ["V", "1a", 0.6627, 0.6399, 0.7483], ["O", "1a", 0.1577, 0.1375, 0.3424], ["O", "1a", 0.1598, 0.6586, 0.3387], ["O", "1a", 0.3214, 0.8174, 0.6763], ["O", "1a", 0.3298, 0.278, 0.0215], ["O", "1a", 0.6605, 0.6214, 0.9756], ["O", "1a", 0.6774, 0.123, 0.3401], ["O", "1a", 0.8305, 0.303, 0.6701], ["O", "1a", 0.8384, 0.8119, 0.6832]], "relaxed_in": "r²SCAN+U (U = 1 eV on V)", "starting_structure": "a calculated one from the Alexandria database"}, "values": {"static_permittivity": 25.2, "electronic_permittivity": 3.85, "ionic_permittivity": 21.4, "refractive_index": 1.96, "principal_refractive_indices": [1.905, 1.972, 2.008], "birefringence": 0.102, "reflectance_below_the_gap": 0.106, "electronic_polarisability_Å3_per_formula_unit": 22.8, "static_permittivity_tensor": [[40.6, -15.8, 0.3], [-15.8, 24.8, 0.6], [0.3, 0.6, 10.3]], "electronic_permittivity_tensor": [[3.99, -0.07, -0.01], [-0.07, 3.93, -0.03], [-0.01, -0.03, 3.64]], "born_charges_e": [{"site": "Ba", "mean": 2.76, "tensor": [[2.5, 0, -0.04], [0, 2.48, -0.09], [0.08, 0.06, 3.31]]}, {"site": "Ta", "mean": 7.79, "tensor": [[8.66, -0.21, 0.21], [-0.43, 8.47, 0.8], [0.01, 0.18, 6.25]]}, {"site": "V1", "mean": 4.19, "tensor": [[4.18, -0.9, 0.05], [-0.8, 4.67, 0.33], [0.05, 0.5, 3.73]]}, {"site": "V2", "mean": 4.26, "tensor": [[4.53, -0.06, -0.02], [0.03, 4.68, -0.06], [-0.03, 0.02, 3.56]]}, {"site": "O1", "mean": -2.43, "tensor": [[-3.68, -1.32, 1.57], [-0.91, -1.93, 0.79], [0.56, 0.33, -1.68]]}, {"site": "O2", "mean": -2.81, "tensor": [[-1.2, 0.25, 0.05], [0.28, -5.53, -2.55], [0.1, -0.98, -1.71]]}, {"site": "O3", "mean": -2.51, "tensor": [[-3.86, 1.87, -1.51], [1.78, -1.91, 0.77], [-1.01, 0.48, -1.75]]}, {"site": "O4", "mean": -1.99, "tensor": [[-1.66, 0.15, 0.02], [0.26, -1.0, 0.05], [-0.23, -0.43, -3.32]]}, {"site": "O5", "mean": -1.64, "tensor": [[-0.82, 0.03, 0.15], [0.03, -0.95, 0.3], [0.12, 0.19, -3.16]]}, {"site": "O6", "mean": -2.59, "tensor": [[-4.06, 1.94, -1.86], [1.45, -2.04, 0.81], [-0.57, 0.38, -1.66]]}, {"site": "O7", "mean": -2.59, "tensor": [[-0.81, 0.05, -0.02], [0.03, -5.08, -1.92], [-0.03, -1.25, -1.87]]}, {"site": "O8", "mean": -2.44, "tensor": [[-3.77, -1.79, 1.38], [-1.71, -1.85, 0.76], [0.96, 0.51, -1.71]]}], "infrared_active_frequencies_cm-1": [29, 48, 55, 88, 89, 120, 129, 145, 157, 177, 190, 201, 219, 227, 260, 271, 286, 340, 353, 359, 376, 402, 416, 419, 427, 665, 708, 734, 775, 809, 913, 946, 972], "permittivity_that_each_adds": [6.63, 1.25, 0.82, 0.37, 0.13, 3.38, 1.12, 0.04, 0.04, 1.79, 1.41, 0.28, 0.12, 0.57, 0.14, 0.44, 0.19, 0.4, 0.01, 0.01, 0.01, 0.01, 0.01, 0.01, 0.01, 0.93, 0.81, 0.12, 0.02, 0.24, 0.06, 0.01, 0.0], "other_optical_frequencies_cm-1": [], "highest_polar_longitudinal_frequency_cm-1": 984}, "ground_state": {"method": "r²SCAN+U", "program": "dft", "energy_above_hull_meV_per_atom": 70, "magnetic_order": "antiferromagnetic", "kind_of_order_is_decided_in_this_method": false}, "notes_on_the_results": {"notes": ["Those differ slightly, which adds to the error of any difference between the runs, and can by itself fail a check.", "Of the 21.4 that the ions add to the mean permittivity, 6.63 comes from the vibration at 29 cm⁻¹ (kinetic energy 53% Ba and 36% O), 3.38 from that at 120 cm⁻¹ (68% O and 23% Ta) and 1.79 from that at 177 cm⁻¹ (64% O, 18% V and 16% Ta). The polar vibrations' mean frequency, weighted by what each adds and taken over inverse squares, is 48 cm⁻¹.", "The lowest optical vibration's kinetic energy is 53% Ba and 36% O, and the highest one's 92% O.", "Where the gap without exact exchange is narrow or closed, as it is here, HSE06's electronic permittivity can be far off.", "For comparison, the crystal was relaxed again and calculated wholly in PBEsol, with a U of 2.4 eV on V. Its volume there is 1.2% smaller, and its space group is Cm. Its gap on the k-mesh is then 0.53 eV. That gives a mean electronic permittivity of 5.40 and a static one of 43.6, with the lowest vibration at 29 cm⁻¹. That relaxation, and any run in PBEsol with phonons or Berry phases, count in this record's times, but not in its values.", "The remaining notes are on the crystal's structure and ground state.", "The crystal's relaxation began in space group P-3m1 with 12 atoms in the primitive cell, and didn't keep that symmetry.", "Against the structure on which the magnetic orders were first compared, the lowest one's relaxation strains the crystal by up to 1.3% and shifts atoms by up to 0.20 Å."]}, "run_times": {"this_property": ["r²SCAN+U finite-difference Γ-point phonons with their ground state (24 atoms, 72 k-points, spin-polarised): 63 min on 16 vCPUs (Intel Xeon).", "r²SCAN+U single point with Berry-phase polarisation, 73 runs (24 atoms, 140 k-points, spin-polarised): 66 s to 3.9 min each on 16 vCPUs (Intel Xeon), summing to 2.4 h.", "HSE06 single point (24 atoms, 24 k-points, spin-polarised): 22 min on 16 vCPUs (Intel Xeon).", "HSE06 DFPT permittivity and Born charges with their ground state (24 atoms, 24 k-points, further k-points of its own for the field's response, spin-polarised): 14 min on 32 vCPUs (Intel Xeon).", "r²SCAN+U finite-difference Γ-point phonons with their ground state (24 atoms, 240 k-points, spin-polarised): 12 h on 16 vCPUs (Intel Xeon).", "PBEsol+U single point, 4 runs (24 atoms, spin-polarised): from 27 s (18 k-points, light settings) to 48 s (24 k-points) on 4 vCPUs (Intel Xeon), summing to 2.4 min.", "PBEsol+U single point (24 atoms, 128 k-points, spin-polarised): 49 s on 16 vCPUs (Intel Xeon).", "PBEsol+U search for the lowest filling of the orbitals, 2 runs (24 atoms, 8 k-points, spin-polarised, light settings): 22 to 39 s each on 4 vCPUs (Intel Xeon).", "PBEsol+U relaxation, 2 runs (24 atoms, spin-polarised): 20 s (96 k-points, 2 steps) and 47 s (48 k-points, 15 steps) on 16 vCPUs (AMD EPYC).", "PBEsol+U single point with band energies, 3 runs (24 atoms, 96 k-points, spin-polarised): from 54 s (bands at 15 k-points) to 2.4 min (bands at 45 k-points) on 16 vCPUs, summing to 5.2 min.", "PBEsol+U DFPT Γ-point phonons, permittivity and Born charges with their ground state (24 atoms, 96 k-points, further k-points of its own for the field's response, spin-polarised): 30 min on 16 vCPUs (Intel Xeon).", "PBEsol+U DFPT Γ-point phonons with their ground state (24 atoms, 378 k-points, spin-polarised): 60 min on 32 vCPUs (Intel Xeon).", "Together these used 295 vCPU-hours."]}}